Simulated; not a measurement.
{"formula": "Sc4Ge3", "space_group": "I-43d", "property": "electron–phonon coupling and superconductivity", "method": {"name": "An attempt at harmonic phonons and their coupling to the electrons by linear response in r²SCAN, without spin–orbit coupling, and then at the isotropic Eliashberg equations, with an assumed μ* of 0.13, the conventional value (arXiv:cond-mat/9604124), which we take at the phonons' root mean square energy", "program": "dft"}, "notes": ["The DFT code relaxed the crystal again in r²SCAN, where its volume is the same. Linear response gave its harmonic phonons and their coupling to the electrons, on a mesh that stands for a supercell 14 Å wide. The electrons' smearing of 0.4 eV, with which the phonons were calculated, can hide a weak charge-density wave. For the sums over the Fermi surface, the phonons and their coupling were interpolated onto a much denser mesh."], "caution": "Some of these results are doubtful; see the notes after them.", "structure": {"cell": {"a": 8.256}, "sites": [["Sc", "16c", 0.0681, 0.0681, 0.0681], ["Ge", "12a", 0.375, 0, 0.25]], "relaxed_in": "r²SCAN", "starting_structure": "a calculated one from the Open Quantum Materials Database"}, "values": {"electron_phonon_coupling_lambda": null, "superconducting_temperature_K": null}, "ground_state": {"method": "r²SCAN", "program": "dft", "energy_above_hull_meV_per_atom": 0, "magnetic_order": "none"}, "notes_on_the_results": {"notes": ["No value is given. It is a semimetal or a poor metal, with a plasma energy of 0.6 eV in r²SCAN, whose few carriers depend too much on the functional and the mesh.", "The run's numbers follow all the same. They may be far off.", "Coupling: λ = 0.05, with 0.12 states per eV per atom at r²SCAN's Fermi level. The phonons that couple have a logarithmic mean of 22.4 meV and a root mean square of 25.2 meV, so λ⟨ω²⟩ = 32 meV². That product goes inversely as the mass of the atoms that move, so it weighs light atoms most, and compares the strength of scattering only between crystals of like masses. The highest phonon is 33.1 meV.", "Phonons under 26.8 meV give half of λ. By wavevector, the 19% of the zone that couples most strongly gives half. The three lowest of the 42 branches give 5%. By the atoms that move, Sc gives 0.03 and Ge gives 0.02.", "Transition: the isotropic Eliashberg equations give none down to 0.1 K with an assumed repulsion of μ* = 0.13, or even 0.10.", "The coupling makes the electrons 1 + λ = 1.05 times as heavy, and with that their heat capacity over the temperature is γ = 2.09 mJ/(mol K²) per formula unit. The bands alone give a plasma energy of E = 0.6 eV and a Fermi speed of v = 0.15 × 10⁶ m/s, in the mean over directions. With no isotropic transition, no gap, penetration depth or coherence length is given.", "With an eighth of the points on the mesh for the Fermi surface, λ comes out 7% higher. That is usually mostly the coarser mesh's own error, and no error bar. The density of states on the mesh for the Fermi surface is 43% above the converged one, so λ is probably about as much too high. The figure that is given for the states at the Fermi level is the converged one, and not the mesh's. The phonons' own mesh wasn't refined.", "The remaining notes are on the crystal's structure and ground state.", "The ground state's bands, in r²SCAN, touch or overlap only slightly, and that functional can close a real gap."], "on_the_method": {"known_error": "In our tests on 39 superconductors it gave 0.3 to 5.5 times the measured transition temperature, and typically 1.3 times, on 20 its λ was typically 1.5 times the value inferred from experiment, and a few metals that hardly superconduct, or don't, got transitions of up to 12 K. Those runs had passed the checks that this one failed."}}, "run_times": {"this_property": ["r²SCAN single point, 2 runs (14 atoms): 6 s (32 k-points) and 12 s (7×7×7 k-mesh) on 4 vCPUs (Intel Xeon 6975P-C).", "r²SCAN relaxation (14 atoms, 6×6×6 k-mesh, 2 steps): 18 s on 4 vCPUs (Intel Xeon 6975P-C).", "r²SCAN DFPT electron–phonon coupling with its ground state, Boltzmann resistivity and Eliashberg equations (14 atoms, 4×4×4 k-mesh, 2×2×2 q-mesh, 12×12×12 fine k- and q-mesh): 59 min on 32 vCPUs (AMD EPYC).", "Together these used 32 vCPU-hours."]}}